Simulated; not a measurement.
{"series": "Ions by the loss of Me from SiHMe(OEt)ₙ, in the gas", "what_changes": "the number of OEt ligands, n", "about": "These values are gathered from the members' own records, and the series may have further members that aren't given here. A pair of members is compared in the methods that have both. The methods disagree on it if two put it in opposite orders, each by more than any stated margin, and it's otherwise too close to tell if one is within that margin. Signs are counted likewise. A percentage is null where the mean size is within the margin. Agreement between methods doesn't show that they're right.", "quantities": [{"quantity": "the threshold at 0 K of dissociative attachment, with the electron on what is lost, in eV", "methods_and_checks": ["A threshold is the least energy that an electron has to bring for the parts at rest, with no barrier or resonance calculated, and a negative one means that the step gives out energy. Single points in PySCF, in a triple-zeta basis with diffuse functions (quadruple zeta for CCSD(T)), on ωB97X-D3(BJ) structures, with a shared spin–orbit shift and, unless the value is vertical, zero-point energy. A member may never have been made. Each ion has the lowest form that any start reached. Other isomers weren't searched for, and may lie lower. Thresholds of attachment aren't checked against measurements."], "members": [{"member": "e⁻ + SiHMe → SiH + CH3⁻", "ωB97M-V": 3.14, "PBE0-D3(BJ)": 3.12, "r²SCAN-D4": 3.03, "B2GP-PLYP-D3(BJ)": 3.08, "CCSD(T)": 3.05}, {"member": "e⁻ + SiHMe(OEt) → SiH(OEt) + CH3⁻", "ωB97M-V": 2.07, "PBE0-D3(BJ)": 2.46, "r²SCAN-D4": 2.49, "B2GP-PLYP-D3(BJ)": 2.28, "CCSD(T)": 2.14}, {"member": "e⁻ + SiHMe(OEt)2 → SiH(OEt)2 + CH3⁻", "ωB97M-V": 4.07, "PBE0-D3(BJ)": 3.96, "r²SCAN-D4": 3.84, "B2GP-PLYP-D3(BJ)": 4.0, "CCSD(T)": 4.0}], "agreement": {"margin": 0.05, "all methods": {"on_each_member's_sign": {"agree": 3, "disagree": 0}, "on_each_pair's_order": {"agree": 3, "disagree": 0}}, "PBE0-D3(BJ) against ωB97M-V": {"on_each_member's_sign": {"agree": 3, "disagree": 0}, "on_each_pair's_order": {"agree": 3, "disagree": 0}, "mean_difference": 0.0867, "mean_absolute_difference_as_percent_of_the_mean_size": 5.6, "mean_absolute_difference_in_changes_between_members_as_percent_of_their_mean_size": 25.0}, "r²SCAN-D4 against ωB97M-V": {"on_each_member's_sign": {"agree": 3, "disagree": 0}, "on_each_pair's_order": {"agree": 3, "disagree": 0}, "mean_difference": 0.0267, "mean_absolute_difference_as_percent_of_the_mean_size": 8.2, "mean_absolute_difference_in_changes_between_members_as_percent_of_their_mean_size": 32.5}, "B2GP-PLYP-D3(BJ) against ωB97M-V": {"on_each_member's_sign": {"agree": 3, "disagree": 0}, "on_each_pair's_order": {"agree": 3, "disagree": 0}, "mean_difference": 0.0267, "mean_absolute_difference_as_percent_of_the_mean_size": 3.7, "mean_absolute_difference_in_changes_between_members_as_percent_of_their_mean_size": 14.0}, "CCSD(T) against ωB97M-V": {"on_each_member's_sign": {"agree": 3, "disagree": 0}, "on_each_pair's_order": {"agree": 3, "disagree": 0}, "mean_difference": -0.03, "mean_absolute_difference_as_percent_of_the_mean_size": 2.5, "mean_absolute_difference_in_changes_between_members_as_percent_of_their_mean_size": 8.0}}}, {"quantity": "the threshold at 0 K of dissociative ionisation, in eV", "methods_and_checks": ["A threshold is the least energy that an electron has to bring for the parts at rest, with no barrier or resonance calculated, and a negative one means that the step gives out energy. Single points in PySCF, in a triple-zeta basis with diffuse functions (quadruple zeta for CCSD(T)), on ωB97X-D3(BJ) structures, with a shared spin–orbit shift and, unless the value is vertical, zero-point energy. A member may never have been made. Each ion has the lowest form that any start reached. Other isomers weren't searched for, and may lie lower. The check that follows covers only the members that are marked as within it. On 16 measured thresholds of dissociative ionisation (of halomethanes, three hydrides and three carbonyls), ωB97M-V is off by a mean of 0.25 eV (2.1%), which passes the limit of 3% that was set beforehand, as do its trends."], "members": [{"member": "e⁻ + SiHMe → SiH⁺ + CH3 + 2 e⁻", "ωB97M-V": 10.92, "PBE0-D3(BJ)": 11.13, "r²SCAN-D4": 11.11, "B2GP-PLYP-D3(BJ)": 10.9, "CCSD(T)": 11.02}, {"member": "e⁻ + SiHMe(OEt) → SiH(OEt)⁺ + CH3 + 2 e⁻", "ωB97M-V": 10.43, "PBE0-D3(BJ)": 10.53, "r²SCAN-D4": 10.39, "B2GP-PLYP-D3(BJ)": 10.39, "CCSD(T)": 10.54}, {"member": "e⁻ + SiHMe(OEt)2 → SiH(OEt)2⁺ + CH3 + 2 e⁻", "ωB97M-V": 10.16, "PBE0-D3(BJ)": 10.13, "r²SCAN-D4": 10.0, "B2GP-PLYP-D3(BJ)": 10.03, "CCSD(T)": 10.2}], "agreement": {"margin": 0.05, "all methods": {"on_each_member's_sign": {"agree": 3, "disagree": 0}, "on_each_pair's_order": {"agree": 3, "disagree": 0}}, "PBE0-D3(BJ) against ωB97M-V": {"on_each_member's_sign": {"agree": 3, "disagree": 0}, "on_each_pair's_order": {"agree": 3, "disagree": 0}, "mean_difference": 0.0933, "mean_absolute_difference_as_percent_of_the_mean_size": 1.1, "mean_absolute_difference_in_changes_between_members_as_percent_of_their_mean_size": 31.6}, "r²SCAN-D4 against ωB97M-V": {"on_each_member's_sign": {"agree": 3, "disagree": 0}, "on_each_pair's_order": {"agree": 3, "disagree": 0}, "mean_difference": -0.00333, "mean_absolute_difference_as_percent_of_the_mean_size": 1.2, "mean_absolute_difference_in_changes_between_members_as_percent_of_their_mean_size": 46.1}, "B2GP-PLYP-D3(BJ) against ωB97M-V": {"on_each_member's_sign": {"agree": 3, "disagree": 0}, "on_each_pair's_order": {"agree": 3, "disagree": 0}, "mean_difference": -0.0633, "mean_absolute_difference_as_percent_of_the_mean_size": 0.6, "mean_absolute_difference_in_changes_between_members_as_percent_of_their_mean_size": 14.5}, "CCSD(T) against ωB97M-V": {"on_each_member's_sign": {"agree": 3, "disagree": 0}, "on_each_pair's_order": {"agree": 3, "disagree": 0}, "mean_difference": 0.0833, "mean_absolute_difference_as_percent_of_the_mean_size": 0.8, "mean_absolute_difference_in_changes_between_members_as_percent_of_their_mean_size": 9.2}}}, {"quantity": "the threshold at 0 K of dissociative attachment, with the electron on what remains, in eV", "methods_and_checks": ["A threshold is the least energy that an electron has to bring for the parts at rest, with no barrier or resonance calculated, and a negative one means that the step gives out energy. Single points in PySCF, in a triple-zeta basis with diffuse functions (quadruple zeta for CCSD(T)), on ωB97X-D3(BJ) structures, with a shared spin–orbit shift and, unless the value is vertical, zero-point energy. A member may never have been made. Each ion has the lowest form that any start reached. Other isomers weren't searched for, and may lie lower. Thresholds of attachment aren't checked against measurements."], "members": [{"member": "e⁻ + SiHMe → SiH⁻ + CH3", "ωB97M-V": 2.07, "PBE0-D3(BJ)": 1.7, "r²SCAN-D4": 1.44, "B2GP-PLYP-D3(BJ)": 1.89, "CCSD(T)": 1.86}, {"member": "e⁻ + SiHMe(OEt) → SiH(OEt)⁻ + CH3", "ωB97M-V": 1.86, "PBE0-D3(BJ)": 1.89, "r²SCAN-D4": 1.78, "B2GP-PLYP-D3(BJ)": 1.93, "CCSD(T)": 1.85}, {"member": "e⁻ + SiHMe(OEt)2 → SiH(OEt)2⁻ + CH3", "ωB97M-V": 2.71, "PBE0-D3(BJ)": 2.69, "r²SCAN-D4": 2.58, "B2GP-PLYP-D3(BJ)": 2.76, "CCSD(T)": 2.71}], "agreement": {"margin": 0.05, "all methods": {"on_each_member's_sign": {"agree": 3, "disagree": 0}, "on_each_pair's_order": {"agree": 2, "disagree": 1}}, "PBE0-D3(BJ) against ωB97M-V": {"on_each_member's_sign": {"agree": 3, "disagree": 0}, "on_each_pair's_order": {"agree": 2, "disagree": 1}, "mean_difference": -0.12, "mean_absolute_difference_as_percent_of_the_mean_size": 6.3, "mean_absolute_difference_in_changes_between_members_as_percent_of_their_mean_size": 47.1}, "r²SCAN-D4 against ωB97M-V": {"on_each_member's_sign": {"agree": 3, "disagree": 0}, "on_each_pair's_order": {"agree": 2, "disagree": 1}, "mean_difference": -0.28, "mean_absolute_difference_as_percent_of_the_mean_size": 12.7, "mean_absolute_difference_in_changes_between_members_as_percent_of_their_mean_size": 64.7}, "B2GP-PLYP-D3(BJ) against ωB97M-V": {"on_each_member's_sign": {"agree": 3, "disagree": 0}, "on_each_pair's_order": {"agree": 2, "disagree": 0, "too_close_to_tell": 1}, "mean_difference": -0.02, "mean_absolute_difference_as_percent_of_the_mean_size": 4.5, "mean_absolute_difference_in_changes_between_members_as_percent_of_their_mean_size": 29.4}, "CCSD(T) against ωB97M-V": {"on_each_member's_sign": {"agree": 3, "disagree": 0}, "on_each_pair's_order": {"agree": 2, "disagree": 0, "too_close_to_tell": 1}, "mean_difference": -0.0733, "mean_absolute_difference_as_percent_of_the_mean_size": 3.3, "mean_absolute_difference_in_changes_between_members_as_percent_of_their_mean_size": 24.7}}}]}